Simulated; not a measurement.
{"what": "The passage of one Ir atom through monolayer 1H-MoS₂ with a vacancy of one Mo and all its six S neighbours.", "series": ["Metals through monolayer 1H-MoS₂ with a vacancy of one Mo and all its six S neighbours (the metal changes)", "Ir through openings in monolayer 1H-MoS₂ (the opening changes)"], "method": "Plane-wave PAW DFT in our DFT code, with a smooth cutoff about 570 eV, Gaussian smearing of 0.01 eV, a dipole correction and a search for lower electronic states at each minimum and top. Structures, and every value that names no other method, are from r²SCAN+rVV10 on Γ alone, at its own lattice constant. The values of HSE06+rVV10, rev-vdW-DF2, RPBE are single points at those structures, and not their own minima or saddles. HSE06's rVV10 has our DFT code's own fitted damping. RPBE has no dispersion. Each value under energies includes the change that r²SCAN+rVV10 gave on a Γ-centred 3×3 k-mesh. The periodic cell is neutral, with one guest, and the sheet free-standing, with no substrate, metal film or field. Energies are static, with no zero-point or thermal terms, and with collinear spin and no spin–orbit coupling.", "search": "The learned potential PET-MAD-S 1.6 proposed the structures: it dropped the atom on up to ten spots of each face (or of one, where they're alike) and put it at 16 random places in the sheet, all within 3.8 Å of the defect's middle. The minima and tops given here were then relaxed in r²SCAN+rVV10, with every atom free and the cell fixed, the tops by a climbing elastic band. The atom was also dropped into the widest channel in r²SCAN+rVV10 itself. The path is the lowest over all those hops, which may be joined through copies by symmetry. Hops that looked far lower than the highest weren't climbed. No path was tried on which the atom stays behind in place of one of the sheet's, so a lower route may exist. The landings and the path were chosen on the coarser k-mesh. In choosing the deepest minimum, one more within 0.15 eV of the lowest was also compared on the finer one.", "lab_check": "The barriers are unchecked, as we found no measured one for a metal's passage through a known opening. Against related measurements, mostly on supported sheets or bulk crystals, r²SCAN+rVV10 missed two of our marks. Taking a top under the free atom's energy plus 0.3 eV as passable, it gave 4 of 5 reported outcomes (3 of them inferred with DFT's help), but not the only one that was blocked, Au at bilayer silica. For K on graphene it gave a binding 46% (0.46 eV) stronger, and a height just over 7% lower, than those on graphite, against marks of 25% and 7%. It met our marks on 6 bond lengths in graphene's holes (1.2% off on average; 4 are EXAFS fits of N-doped carbon powders) and on adatoms' sites and magnetism (5 of 6 right, but not Co's site).", "known_errors": "The search can miss a lower path or minimum. A second one, with other random starts and twice the effort, moved 5 of 58 random cases' barriers by over 0.1 eV: one down by 0.4 eV (53%), and four up by 8 to 14%. Another learned potential led DFT to a barrier over 0.1 eV lower in 2 of 27 (by 4 to 5%), and to such a deeper minimum in 1 of 28 (by 7% of its binding). Cells about twice as large moved 10 barriers by 0.05 eV on average (1.5% of their mean, but 45% of the smallest), and their binding energies by up to 7%, though the cases that depend most on the k-mesh weren't among them. In 4 cases VASP, on the same structures, differed by up to 0.02 eV in the barrier (at most 8%) and up to 0.13 eV in the binding energy (29% of that one).", "definitions": "A minimum counts if the guest has pulled none of the sheet's atoms from its place and lies within 4.6 Å of the defect's axis, or else only where no other was found. A landing is the lowest such one that an atom dropped from that side relaxed into, which can lie within the sheet, or at which the proposed paths stopped at over 2.1 Å from the middle on that side, if the way from there has the same top. A barrier is the path's top over that landing, so it leaves out the energy to get away again afterwards. The binding energy is the free atom's and the empty sheet's, less that of the deepest minimum that counts, which needn't lie on the path. A height is over the sheet's middle plane, as that lies about the atom. The solid metal is fcc Ir.", "empty_sheet": {"cell": "Mo26S48", "unstrained_lattice_constant_A": 3.172, "faces_are_alike": true, "widest_straight_channel_radius_to_the_nuclei_A": 3.09, "cell_moment_muB": {"r²SCAN+rVV10": 6.0, "HSE06+rVV10": 6.0, "rev-vdW-DF2": 6.0, "RPBE": 6.0}, "highest_filled_and_lowest_empty_level_from_the_upper_vacuum_eV": {"r²SCAN+rVV10": [-5.71, -5.42], "HSE06+rVV10": [-6.04, -5.33]}, "about": "This is the lowest form that was found from starts near the plain cut. One whose atoms have hopped to other sites could be lower.", "largest_move_as_the_opening_relaxed_A": 0.31}, "free_atom_moment_muB": {"r²SCAN+rVV10": 3.0, "HSE06+rVV10": 3.0, "rev-vdW-DF2": 3.0, "RPBE": 3.0}, "outcome": "From above the atom relaxes as far as it does from below, so no barrier was found on the way in. What holds it back is the depth of its minimum. In r²SCAN+rVV10 the opening holds the atom 5.1 eV more tightly than the perfect sheet does, so getting away costs more than passing.", "energies": {"barrier_from_above_eV": {"r²SCAN+rVV10": 0.0}, "binding_energy_eV": {"r²SCAN+rVV10": 8.32, "HSE06+rVV10": 7.89, "rev-vdW-DF2": 8.71, "RPBE": 7.55}, "deepest_minimum_over_the_solid_metal_eV": {"r²SCAN+rVV10": -0.74}, "deepest_minimum_over_an_adatom_on_the_perfect_sheet_eV": {"r²SCAN+rVV10": -5.12, "HSE06+rVV10": -4.86, "rev-vdW-DF2": -5.26, "RPBE": -5.1}}, "agreement": {"binding_energy": "The 4 functionals span 1.16 eV (14% of r²SCAN+rVV10's value), and agree on the sign."}, "landing_from_above": {"height_A": -0.0, "nearest_neighbours_A": {"Mo": [2.43, 2.45, 3.08]}, "guest_hirshfeld_moment_muB": 0.02, "guest_bader_charge_e": -0.78, "largest_move_of_a_sheet_atom_A": 0.3, "cell_moment_muB": {"r²SCAN+rVV10": 1.0, "HSE06+rVV10": 1.0, "rev-vdW-DF2": 1.0, "RPBE": 1.0}, "highest_filled_and_lowest_empty_level_from_the_upper_vacuum_eV": {"r²SCAN+rVV10": [-5.81, -5.64], "HSE06+rVV10": [-6.1, -5.59]}}, "structures": {"about": "Cartesian positions in Å, from r²SCAN+rVV10, of the guest and of 24 of the sheet's atoms about its way.", "cell": [[14.276, 8.242, 0.0], [-14.276, 8.242, 0.0], [0.0, 0.0, 17.0]], "empty": ["Mo 3.09 -0.19 0.00", "S 4.68 -0.92 1.57", "S 4.68 -0.92 -1.57", "S -2.93 1.67 1.52", "S -2.93 1.67 -1.52", "Mo -1.41 2.75 0.00", "S -1.55 4.52 1.56", "S -1.55 4.52 -1.56", "Mo 1.41 2.75 0.00", "S 2.93 1.67 1.52", "S 2.93 1.67 -1.52", "S 1.55 4.52 1.56", "S 1.55 4.52 -1.56", "Mo -1.73 -2.60 0.00", "S 0.00 -3.36 1.51", "S 0.00 -3.36 -1.51", "Mo 1.73 -2.60 0.00", "S 3.16 -3.60 1.57", "S 3.16 -3.60 -1.57", "S -3.16 -3.60 1.57", "S -3.16 -3.60 -1.57", "S -4.68 -0.92 1.57", "S -4.68 -0.92 -1.56", "Mo -3.09 -0.19 0.00"], "landing_from_above": ["Ir -0.53 -0.34 0.00", "Mo 2.97 -0.15 0.00", "S 4.61 -0.89 1.54", "S 4.61 -0.89 -1.54", "S -3.02 1.79 1.57", "S -3.02 1.79 -1.57", "Mo -1.44 2.69 0.00", "S -1.56 4.48 1.55", "S -1.56 4.48 -1.55", "Mo 1.39 2.64 0.00", "S 2.93 1.68 1.53", "S 2.93 1.68 -1.53", "S 1.54 4.45 1.54", "S 1.54 4.45 -1.54", "Mo -1.43 -2.59 0.00", "S 0.05 -3.52 1.56", "S 0.05 -3.52 -1.56", "Mo 1.61 -2.56 0.00", "S 3.09 -3.58 1.55", "S 3.09 -3.58 -1.55", "S -3.05 -3.56 1.54", "S -3.05 -3.56 -1.54", "S -4.60 -0.86 1.54", "S -4.60 -0.86 -1.54", "Mo -2.95 0.05 0.00"]}, "run_times": ["relaxation with r²SCAN+rVV10 in our DFT code (3 atoms): 6 s on 8 vCPUs (AMD EPYC).", "starting structures, relaxed by the learned potential PET-MAD-S 1.6 (74 atoms): 49 s on 4 vCPUs (AMD EPYC).", "r²SCAN+rVV10 relaxations in our DFT code, with searches for lower electronic states, 23 runs (74 to 75 atoms): 299 to 2,809 s each on 16 vCPUs (AMD EPYC).", "a search for resting places and paths, by the learned potential PET-MAD-S 1.6 (75 atoms): 185 s on 8 vCPUs (AMD EPYC).", "single points in our DFT code, with searches for lower electronic states, by r²SCAN+rVV10, rev-vdW-DF2, RPBE, 4 runs (1 to 75 atoms): 139 to 2,766 s each on 16 vCPUs (AMD EPYC, Intel Xeon 6975P-C).", "HSE06+rVV10 single point in our DFT code, started from r²SCAN+rVV10's, with searches for lower electronic states, 3 runs (1 to 75 atoms): 32 to 231 s each on one H200.", "r²SCAN+rVV10 relaxation of the solid metal in our DFT code (1 atoms): 9 s on 8 vCPUs (AMD EPYC)."]}